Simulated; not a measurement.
{"formula": "La2Ir", "space_group": "Cmc2_1", "property": "plasma frequency and Fermi velocity", "method": {"name": "r²SCAN", "program": "The DFT code and BoltzTraP2 26.3.1", "known_error": "In our tests on 28 metals, its plasma frequencies missed the measured ones by 13% in the median and were mostly too high, most of all in the magnets Fe and FeSn, at 1.7 and 2.6 times the measured."}, "notes": ["BoltzTraP2 interpolated the bands from 3144 irreducible k-points. The sums over the Fermi surface are at 300 K, without spin–orbit coupling. The plasma frequency is Drude's, unscreened. All electrons are taken to have one mean free path λ, which isn't calculated. Correlations that make electrons heavier are left out.", "These are the figures of the magnetic order that is given, and can change much with that order."], "structure": {"cell": {"a": 3.991, "b": 12.606, "c": 7.069}, "sites": [["La", "4a", 0, 0.0012, 0], ["La", "4a", 0, 0.274, 0.2682], ["Ir", "4a", 0, 0.3801, 0.711]], "relaxed_in": "r²SCAN", "starting_structure": "a calculated one from the Alexandria database"}, "values": {"plasma_frequency_eV": 2.08, "rms_fermi_velocity_1e5_m_per_s": 2.85, "resistivity_times_mean_free_path_1e-16_ohm_m2": 36.3, "lowest_plasma_frequency_eV": 1.77, "highest_plasma_frequency_eV": 2.56, "resistivity_times_mean_free_path_along_best_axis_1e-16_ohm_m2": 24.7, "resistivity_times_mean_free_path_along_worst_axis_1e-16_ohm_m2": 54.0}, "ground_state": {"method": "r²SCAN", "program": "dft", "energy_above_hull_meV_per_atom": null, "magnetic_order": "antiferromagnetic"}, "notes_on_the_results": {"notes": ["The plasma frequency is 2.56 eV along a, 1.83 along c and 1.77 along b, with a root mean square of 2.08. On their own k-mesh, these sums have 0.60 states per eV and atom at the Fermi level.", "The resistivity times λ is 24.7 × 10⁻¹⁶ Ω m² along a, 42.4 along c and 54.0 along b, with a harmonic mean of 36.3.", "The remaining notes are on the crystal's structure and ground state.", "The crystal's relaxation began in space group Cm with 6 atoms in the primitive cell, and ended within 0.03 Å of the higher symmetry of space group Cmc2_1.", "The spin density's absolute value adds up to 0.45 μB per formula unit, and the moments within atomic spheres, without their signs, to 0.06. Before it's relaxed, this state lies 3.7 meV per atom below the one without spin, and 3.6 on a finer k-mesh. Another pattern of the spins is too close in energy to rank, so the pattern is in doubt, and with it the bands near the Fermi level. DFT often gives a metal weak moments that the real one lacks, so this one's may not be real.", "The energy above the hull has no value, since the competing phases weren't searched for spins that no one atom holds, which could lower them too. The crystal's state without spin lies at least 45 meV per atom above the hull, by our list of measured and predicted phases in the same method, and perhaps much more. Another structure of this formula, one from Alexandria in space group Pnma, lies 45 meV per atom below the crystal's state without spin."]}, "run_times": {"this_property": ["r²SCAN single point with band energies, 16 runs (12 atoms, 294 k-points, spin-polarised): from 1.9 min (bands at 64 k-points) to 9.6 min (bands at 407 k-points) on 16 vCPUs (Intel Xeon), summing to 74 min.", "BoltzTraP2, band interpolation and Boltzmann transport, 5 runs (12 atoms): from 5 s (18 bands, 64 irreducible k-points) to 64 s (20 bands, 3,144 irreducible k-points) on 16 vCPUs, summing to 1.7 min.", "Together these used 20 vCPU-hours."]}}